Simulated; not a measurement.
{"formula": "AgGaSe2", "space_group": "I-42d", "property": "point defect", "of": {"defect": "Ga on Se's site"}, "method": {"name": "r²SCAN+rVV10 supercell at one k-point, searched from several starting structures in PBEsol, corrected for its size, and set against HSE06's band edges", "program": "VASP 6.6.1, with our DFT code for the band edges and the permittivity, and pydefect 0.10.1 for the correction"}, "notes": ["The remaining notes are on the crystal's structure and ground state.", "r²SCAN+rVV10 puts Cu's and Ag's filled d levels too high, so such a compound's gap is typically 0.6 to 1.1 eV too narrow, and can close."], "caution": "Some of these results are doubtful; see the notes after them.", "structure": {"cell": {"a": 5.989, "c": 10.916}, "sites": [["Ag", "4a", 0, 0, 0], ["Ga", "4b", 0, 0, 0.5], ["Se", "8d", 0.2813, 0.25, 0.125]], "relaxed_in": "r²SCAN+rVV10", "starting_structure": "a calculated one from the Open Quantum Materials Database"}, "values": {"host_band_gap_eV": 1.44, "stable_charges": [3, 1, 0, -1], "further_charges_may_be_stable": true, "transition_levels": [{"charges": "+3/+1", "above_valence_band_eV": 0.01, "below_conduction_band_eV": 1.43}, {"charges": "+1/0", "above_valence_band_eV": 0.75, "below_conduction_band_eV": 0.69}, {"charges": "0/-1", "above_valence_band_eV": 1.05, "below_conduction_band_eV": 0.38}], "formation_energy_with_fermi_level_at_valence_band_top_eV": {"+3": 2.01, "+2": 2.52, "+1": 2.04, "0": 2.79, "-1": 3.85, "-2": 6.22}, "formation_energy_with_fermi_level_in_mid_gap_eV": 2.76, "growth_for_these_energies": {"favours_the_defect": "most", "chemical_potentials_from_elements_at_0_K_eV": {"Ga": -0.77, "Se": -0.65}, "in_equilibrium_with": ["elemental Ag", "solid Ga₂Se₃ from the Materials Project"]}, "opposite_growth": {"chemical_potentials_from_elements_at_0_K_eV": {"Ga": -1.8, "Se": 0.0}, "in_equilibrium_with": ["elemental Se", "solid AgSe₂ (structure by analogy)"], "adds_to_formation_energy_eV": 1.68}, "unpaired_electrons": {"+3": 0, "+1": 0, "0": 1, "-1": 0}, "capture_of_a_carrier": {"charge_before": 0, "captures": "hole", "zero_phonon_line_eV": 0.75, "relaxation_energy_eV": 0.21, "mean_phonon_energy_meV": 17, "huang_rhys_factor": 12.6, "classical_barrier_to_nonradiative_capture_eV": 0.35, "emission_peak_if_radiative_eV": 0.54, "emission_width_at_300_K_eV": 0.25}}, "ground_state": {"method": "r²SCAN+rVV10", "program": "our DFT code", "energy_above_hull_meV_per_atom": 0, "magnetic_order": "none"}, "notes_on_the_results": {"notes": ["Charges from +3 to −3 were calculated, in a supercell of 48 atoms whose images lie 10.9 Å apart. There, at one mean-value k-point, away from Γ, VASP relaxed 23 defect structures with PBEsol, and then, with r²SCAN+rVV10, the best at each charge that the defect held. A relaxation stops, often at its first step in the second functional, once it is predicted to gain under 4 meV more in the first or 8 meV in the second, and that gain is counted. One that runs out of steps may have up to 50 meV left. The size correction (after Kumagai and Oba) uses a static permittivity of 10.4. Of two sites it is on the one that is lowest at a charge of −3, by 0.10 eV in PBEsol. Its other charges were started only there, and on another site its levels may differ.", "Aligned by the mean electrostatic potential, HSE06's valence-band top lies 0.35 eV below r²SCAN+rVV10's, and its conduction-band bottom 0.27 eV above r²SCAN+rVV10's, whose gap is 0.82 eV with the supercell's settings. Unless it is said below, a deep level stays put while those edges move, so its depth changes by that edge's shift.", "The level (+3/+1) takes more than one electron at once (negative U), and there the charge +2 lies 0.49 eV higher.", "At a charge of −1, it has 2 Ga at 2.38 Å and 2 Ag at 2.50 Å, where Se had 2 Ga at 2.41 Å and 2 Ag at 2.63 Å, and 2 Ag atoms have moved 0.6 to 0.7 Å off their sites. At a charge of 0, with one unpaired electron, it has 2 Ga at 2.46 Å and 2 Ag at 2.61 to 2.65 Å, where Se had 2 Ga at 2.41 Å and 2 Ag at 2.63 Å, and lies 0.3 Å off the site. At a charge of +1, it has 2 Ga at 2.48 to 2.51 Å and 2 Ag at 2.72 to 2.75 Å, where Se had 2 Ga at 2.41 Å and 2 Ag at 2.63 Å. At a charge of +3, it has 2 Ag at 2.59 to 2.71 Å and 2 Se at 2.96 to 3.01 Å, where Se had 2 Ga at 2.41 Å and 2 Ag at 2.63 Å (of which 2 Ga are now 3.65 to 4.60 Å away), and lies 1.4 Å off the site, and 2 Ga atoms have moved 0.8 to 1.1 Å away from the defect's site.", "At a charge of 0 the defect can capture a hole from the valence-band top, which frees 0.75 eV. The atoms then move, by 3.8 amu^½ Å in mass-weighted distance, and give 0.21 eV to phonons, so the emission peaks at 0.54 eV. Of that relaxation, 0.04 eV is the correction for the cell's size, mostly for the ions' polarisation beyond it. The motion and its forces are only those within the cell. By the forces that set off that motion, the phonons' mean energy is 17 meV, and so the Huang–Rhys factor is 13. That makes the band 0.14 eV wide at half its height in the cold, and 0.25 eV at 300 K. The two states' parabolas cross 0.35 eV up, which is the classical barrier to capture without light. Any error in HSE06's gap passes into these energies. Stiff modes rule the phonons' mean energy, so the Huang–Rhys factor is a lower bound. In our tests in GaN, this method's emission peaks were 0.15 to 0.9 eV too low.", "That near the valence-band top, and at so high a charge, (+3/+1) may not lie in the gap at all, given the error of the correction for the cell's size.", "With the Fermi level at the valence-band top, the formation energy is 9.09 eV at a charge of −3. By these runs that charge is never stable, and in a larger cell the defect may not keep it.", "At a charge of −2, where it isn't stable, the last carriers may be the band's own, which only so small a cell holds near the defect. The level (+3/+1) lies inside r²SCAN's own valence band, and would leave the gap if it moved with that edge to HSE06's. No charge more positive than +3 was calculated, though it may reach one, so a level may be missing, and the formation energy too high. Only the nearest neighbours are listed, so longer bonds may be left out.", "The remaining notes are on the crystal's structure and ground state.", "The crystal's relaxation began in space group Cc with 8 atoms in the primitive cell, and ended within 0.03 Å of the higher symmetry of space group I-42d.", "An estimate puts this formula's other structure higher. It rests on a stored DFT result in our DFT code's r²SCAN+rVV10."], "on_the_method": {"known_error": "This sort of defect wasn't checked systematically, but donors' levels deeper than 0.1 eV were 0.4 eV from measured ones on average, and anion vacancies' 0.6 eV; formation energies were 0.5 eV off for Schottky and Frenkel pairs, nearly all in halides, and a like calculation of neutral oxygen vacancies was 0.8 eV off."}}, "run_times": {"this_property": ["Our DFT code, r²SCAN single point, 2 runs (8 atoms): 10 s (60 k-points) and 26 s (200 k-points) on 4 vCPUs (AMD EPYC).", "Our DFT code, r²SCAN single point with band energies (8 atoms, 120 k-points, bands at 172 k-points): 15 s on 16 vCPUs (AMD EPYC).", "Our DFT code, r²SCAN single point with band energies, 2 runs (8 atoms): 17 s (5×5×5 k-mesh, bands at 4 k-points) and 19 s (120 k-points, bands at 5 k-points) on 4 vCPUs (AMD EPYC).", "Our DFT code, HSE06 single point with band energies (8 atoms, 75 k-points, bands at 3 k-points): 1.8 min on 16 vCPUs (AMD EPYC).", "Our DFT code, r²SCAN DFPT Γ-point phonons, permittivity and Born charges with their ground state (8 atoms, 120 k-points, further k-points of its own for the field's response): 1.8 min on 16 vCPUs (AMD EPYC).", "pydefect, finite-size charge corrections, 33 runs: 2 to 3 s each on 4 vCPUs, summing to 79 s.", "Its runs, timed or not, include those on the perfect crystal, and any on an element, but not those behind its hull of competing phases."]}}